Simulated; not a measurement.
{"formula": "Ba3PtO5", "space_group": "P4/mbm", "property": "magnetocrystalline anisotropy and orbital moments", "method": {"name": "r²SCAN with spin–orbit coupling, by second variation with a local stand-in for r²SCAN's exchange–correlation kernel in the spins' response", "program": "dft", "known_error": "On 20 ferromagnetic metals in our tests, given their measured structures and orders, it had the measured easy direction for 15 and the anisotropy constant within a factor of two for 10, but another order can reverse its sign."}, "notes": ["These values belong to the calculated collinear order, which may well not be the real one, and another order would have others.", "The finest k-mesh has 1,200 points, with 177 empty bands and a smearing of 0.1 eV.", "An element's sites are numbered as they come in the structure.", "The remaining notes are on the crystal's structure and ground state.", "Without a U, r²SCAN can turn an insulating oxide or halide with moments into a metal.", "The magnetic orders were compared without spin–orbit coupling, which is strong on Pt, and can change which is lowest.", "r²SCAN can give a metal moments that are too large, or that the real one lacks, and can choose the wrong order."], "caution": "The crystal's structure or ground state is in some doubt; see the notes after the results.", "values": {"anisotropy_constant_MJ_per_m3": null}, "structure": {"cell": {"a": 7.204, "c": 6.206}, "sites": [["Ba", "2a", 0, 0, 0], ["Ba", "4h", 0.1741, 0.6741, 0.5], ["Pt", "2d", 0, 0.5, 0], ["O", "2b", 0, 0, 0.5], ["O", "8k", 0.3641, 0.8641, 0.2163]], "relaxed_in": "r²SCAN", "starting_structure": "a calculated one from the Alexandria database"}, "ground_state": {"method": "r²SCAN", "program": "dft", "energy_above_hull_meV_per_atom": 88, "magnetic_order": "ferromagnetic"}, "notes_on_the_results": {"notes": ["None of the figures below is given as a value, since it is an oxide or a halide that comes out as a metal, which is often false and then spoils the anisotropy.", "Spin–orbit coupling is added to the collinear state by second variation. In r²SCAN the spin moments within atomic spheres are Pt 0.61, O1 0.26, O2 0.21 μB. The net spin moment gives μ₀M = 0.14 T.", "The spins come out lying in the plane at right angles to c. Along c they cost 12.72 meV per magnetic atom more, so K = −12.66 MJ/m³, to within about 2.22 from the k-points and their smearing.", "Orbital moments within atomic spheres, in second variation, with the spins along c and then along [110], and positive where parallel to the atom's spin: Pt 0.285 and 0.255; O1 0.003 and −0.007; O2 0.031 and 0.027 μB.", "The remaining notes are on the crystal's structure and ground state.", "Spin–orbit coupling takes the ground state's density of states at the Fermi level from 0.74 to 0.54 per eV per atom. So large a change may come from a sharp peak, and is then unreliable."]}, "run_times": {"this_property": ["r²SCAN single point with force-theorem magnetic anisotropy, 2 runs (18 atoms, 150 k-points, spin-polarised): 80 s and 2.9 min (1,200-point k-mesh for the non-self-consistent bands) on 16 vCPUs (AMD EPYC).", "pymatgen, Ewald sums of magnetic dipoles: 1 s on 4 vCPUs (AMD EPYC).", "Together these used 68 vCPU-minutes."]}}